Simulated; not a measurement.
{"formula": "BaFe3As3", "space_group": "P2_1/m", "property": "plasma frequency and Fermi velocity", "method": {"name": "r²SCAN", "program": "The DFT code and BoltzTraP2 26.3.1", "known_error": "In our tests on 28 metals, its plasma frequencies missed the measured ones by 13% in the median and were mostly too high, most of all in the magnets Fe and FeSn, at 1.7 and 2.6 times the measured."}, "notes": ["BoltzTraP2 interpolated the bands from 516 irreducible k-points. The sums over the Fermi surface are at 300 K, without spin–orbit coupling. The plasma frequency is Drude's, unscreened. All electrons are taken to have one mean free path λ, which isn't calculated. Correlations that make electrons heavier are left out.", "These are the figures of the magnetic order that is given, and can change much with that order.", "The remaining notes are on the crystal's structure and ground state.", "r²SCAN puts the magnetic metals Cr, Fe and Co too low in energy beside many of their compounds, so one that has been made can seem unstable, most of all where that element is among its competing phases.", "r²SCAN can give a metal moments that are too large, or that the real one lacks, and can choose the wrong order."], "caution": "The crystal's structure or ground state is in some doubt; see the notes after the results.", "structure": {"cell": {"a": 8.745, "b": 4.277, "c": 8.906, "beta": 118.91}, "sites": [["Ba", "2e", 0.1732, 0.25, 0.3276], ["Fe", "2e", 0.3872, 0.25, 0.0283], ["Fe", "2e", 0.4641, 0.25, 0.7927], ["Fe", "2e", 0.7089, 0.25, 0.1658], ["As", "2e", 0.155, 0.25, 0.7198], ["As", "2e", 0.5698, 0.25, 0.3493], ["As", "2e", 0.7756, 0.25, 0.9407]], "relaxed_in": "r²SCAN", "starting_structure": "a calculated one from the Alexandria database"}, "values": {"plasma_frequency_eV": 2.31, "rms_fermi_velocity_1e5_m_per_s": 4.21, "resistivity_times_mean_free_path_1e-16_ohm_m2": 42.4, "lowest_plasma_frequency_eV": 0.97, "highest_plasma_frequency_eV": 3.7, "resistivity_times_mean_free_path_along_best_axis_1e-16_ohm_m2": 17.5, "resistivity_times_mean_free_path_along_worst_axis_1e-16_ohm_m2": 174, "spin_polarisation_of_current_percent": 39}, "ground_state": {"method": "r²SCAN", "program": "dft", "energy_above_hull_meV_per_atom": 44, "magnetic_order": "ferromagnetic", "kind_of_order_is_decided_in_this_method": false}, "notes_on_the_results": {"notes": ["The plasma frequency is 3.70 eV along b, 1.15 at 12° from a and 0.97 at 12° from the normal to the ab plane, with a root mean square of 2.31.", "The resistivity times λ is 17.5 × 10⁻¹⁶ Ω m² along b, 128 at 13° from the normal to the bc plane and 174 at 13° from c, with a harmonic mean of 42.4.", "The mean plasma frequency is 1.92 eV for the majority spin and 1.28 eV for the minority spin, which add in squares. In these sums the two spins have 0.13 and 0.11 states per eV and atom, with root-mean-square velocities of 4.85 and 3.38 × 10⁵ m/s. With one relaxation time, the current's spin polarisation is 39%, in favour of the majority spin.", "The remaining notes are on the crystal's structure and ground state.", "The crystal's relaxation began in space group P6_3/m with 14 atoms in the primitive cell, and didn't keep that symmetry.", "The magnetic order is undecided, since an order that lay near or below parallel spins in rougher runs has no final run on this structure."]}, "run_times": {"this_property": ["r²SCAN single point with band energies, 6 runs (14 atoms, 432 k-points, spin-polarised): from 67 s (bands at 77 k-points) to 85 s (bands at 320 k-points) on 16 vCPUs, summing to 7.8 min.", "BoltzTraP2, band interpolation and Boltzmann transport, 3 runs (14 atoms, 16 bands): from 6 s (77 irreducible k-points) to 7 s (516 irreducible k-points) on 4 vCPUs (AMD EPYC), summing to 20 s.", "Together these used 2.1 vCPU-hours."]}}